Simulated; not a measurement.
{"formula": "Cs2NaGaF6", "space_group": "R-3m", "property": "effective masses", "method": {"name": "r²SCAN without spin–orbit coupling or phonons, as the bare bands' conductivity masses, averaged over each edge's carriers at 300 K", "program": "The DFT code and BoltzTraP2 26.3.1", "known_error": "We have no test on bands as narrow as its holes', whose masses depend strongly on the functional, and whose real carriers often hop as small polarons, while in our tests the electrons' masses of 12 semiconductors were 8% off HSE06's."}, "notes": ["A carrier's mass is the harmonic mean over directions.", "The distance to the next band is the least at one k-point, among the states within 0.1 eV of the edge.", "A density-of-states mass gives the effective density of states at 300 K, and can lie under the conductivity mass where a band isn't parabolic.", "Coordinates of k are in the reciprocal axes of the conventional cell.", "The remaining notes are on the crystal's structure and ground state.", "The gap of a halide in r²SCAN is typically 25 to 35% too narrow, by our tests."], "caution": "Some of these results are doubtful; see the notes after them.", "structure": {"cell": {"a": 6.227, "c": 30.17}, "sites": [["Cs", "6c", 0, 0, 0.1278], ["Cs", "6c", 0, 0, 0.2818], ["Na", "6c", 0, 0, 0.403], ["Ga", "3a", 0, 0, 0], ["Ga", "3b", 0, 0, 0.5], ["F", "18h", 0.1411, 0.8589, 0.4621], ["F", "18h", 0.1458, 0.8542, 0.036]], "relaxed_in": "r²SCAN", "starting_structure": "a calculated one from the Materials Project"}, "values": {"electron_mass_mₑ": 0.51, "electron_masses_by_direction_mₑ": {"in the ab plane": 0.51, "along c": 0.5}, "electron_density_of_states_mass_mₑ": 0.5, "effective_density_of_conduction_states_at_300_K_per_cm3": 8.9e+18, "conduction_bottom_at": "Γ", "distance_to_the_next_conduction_band_eV": 1.35, "hole_mass_mₑ": 35, "hole_masses_by_direction_mₑ": {"in the ab plane": 32, "along c": 45}, "hole_density_of_states_mass_mₑ": 26, "effective_density_of_valence_states_at_300_K_per_cm3": 3.4e+21, "valence_top_at": "near k = (0, 0.27, 1.35)", "distance_to_the_next_valence_band_eV": 0.01}, "ground_state": {"method": "r²SCAN", "program": "dft", "energy_above_hull_meV_per_atom": 0, "magnetic_order": "none"}, "notes_on_the_results": {"notes": ["The valence band comes within 0.02 eV of its top at Γ too.", "HSE06 puts the valence top near k = (0, 0.29, 1.25), so the holes' masses may differ from these."]}, "run_times": {"this_property": ["r²SCAN single point with band energies, 2 runs (20 atoms, 32 k-points): 9 s (bands at 1 k-point) and 22 s (bands at 28 k-points) on 4 vCPUs (AMD EPYC).", "r²SCAN single point with band energies, 4 runs (20 atoms, 32 k-points): from 9 s (bands at 67 k-points) to 34 s (bands at 320 k-points) on 16 vCPUs (AMD EPYC), summing to 71 s.", "BoltzTraP2, band interpolation and Boltzmann transport (20 atoms, 15 bands, 116 irreducible k-points): 7 s on 4 vCPUs (AMD EPYC).", "Together these used 21 vCPU-minutes."]}}